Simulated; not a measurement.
{"formula": "PrRuSi", "space_group": "P4/nmm", "property": "plasma frequency and Fermi velocity", "method": {"name": "r²SCAN", "program": "Our DFT code and BoltzTraP2 26.3.1", "known_error": "In our tests on 28 metals, its plasma frequencies missed the measured ones by 13% in the median and were mostly too high, most of all in the magnets Fe and FeSn, at 1.7 and 2.6 times the measured."}, "notes": ["BoltzTraP2 interpolated the bands from 165 irreducible k-points. The sums over the Fermi surface are at 300 K, without spin–orbit coupling. The plasma frequency is Drude's, unscreened. All electrons are taken to have one mean free path λ, which isn't calculated. Correlations that make electrons heavier are left out.", "The remaining notes are on the crystal's structure and ground state.", "Pr is calculated as trivalent, with its 4f electrons held in the core, so their moment and levels are left out. Its PAW file is pslibrary's, regenerated with an added f projector that was set by agreement with VASP."], "values": {"plasma_frequency_eV": 3.62, "rms_fermi_velocity_1e5_m_per_s": 4.02, "resistivity_times_mean_free_path_1e-16_ohm_m2": 16.1, "lowest_plasma_frequency_eV": 3.39, "highest_plasma_frequency_eV": 4.03, "resistivity_times_mean_free_path_along_best_axis_1e-16_ohm_m2": 12.8, "resistivity_times_mean_free_path_along_worst_axis_1e-16_ohm_m2": 18.5}, "structure": {"origin_choice": 2, "cell": {"a": 4.221, "c": 7.083}, "sites": [["Pr", "2c", 0.25, 0.25, 0.3181], ["Ru", "2a", 0.75, 0.25, 0], ["Si", "2c", 0.25, 0.25, 0.8338]], "relaxed_in": "r²SCAN", "starting_structure": "a measured one from the Crystallography Open Database"}, "ground_state": {"method": "r²SCAN", "program": "our DFT code", "energy_above_hull_meV_per_atom": 0, "magnetic_order_without_4f_moments": "none"}, "notes_on_the_results": {"notes": ["The plasma frequency is 3.39 eV in the ab plane and 4.03 along c, with a root mean square of 3.62.", "The resistivity times λ is 18.5 × 10⁻¹⁶ Ω m² in the ab plane and 12.8 along c, with a harmonic mean of 16.1."]}, "run_times": {"this_property": ["Our DFT code, r²SCAN single point with band energies, 2 runs (6 atoms, 384 k-points): 13 s (bands at 72 k-points) and 15 s (bands at 165 k-points) on 4 vCPUs (AMD EPYC).", "Our DFT code, r²SCAN single point with band energies (6 atoms, 384 k-points, bands at 320 k-points): 8 s on 16 vCPUs (AMD EPYC).", "BoltzTraP2, band interpolation and Boltzmann transport, 2 runs (6 atoms, 8 bands): 3 s (72 irreducible k-points) and 4 s (165 irreducible k-points) on 4 vCPUs (Intel Xeon).", "Together these used 4.5 vCPU-minutes."]}}